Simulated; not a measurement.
{"series": "Loss of a proton from Ce(III) with n × acetate, at a net charge of +3 − n", "what_changes": "the number of ligands, n", "about": "These values are gathered from the members' own records, and the series may have further members that aren't given here. A pair of members is compared in the methods that have both. The methods disagree on it if two put it in opposite orders, each by more than any stated margin, and it's otherwise too close to tell if one is within that margin. Signs are counted likewise. A percentage is null where the mean size is within the margin. Agreement between methods doesn't show that they're right.", "quantities": [{"quantity": "pKa, with 12 outer waters", "methods_and_checks": ["Single points in def2-TZVPD and SMD water, with any CCSD(T) in a local approximation (DLPNO) and near its basis limit, on B3LYP-D4's structures and vibrations of the lowest forms that a learned potential proposed, at 25 °C. Any CCSD(T) has ωB97M-V's outer waters. All methods share their arrangements, which scatter by about 6 kJ/mol a solute, so small differences between members may be chance. Against 183 pKa values of complexes and oxoacids that were measured, or follow from measured constants, ωB97M-V's values with 12 outer waters were 1.6 powers of ten off on average (26% of their mean size), with a mean error of −0.3. The other methods' average misses were: PBE0-D3(BJ) 2.2, r²SCAN-D4 2.6, CCSD(T) 2.1 (on 81). Between like-charged cases that differ only in the ion or the ligand, the 1548 changes were off by 55% of their measured mean size, and 90% of the 1221 of a power of ten or more had the right sign. Within one oxidation state, the 563 changes were off by 80% of their measured mean size, and 85% of the 362 of a power of ten or more had the right sign. The check of ωB97M-V, whose marks were 2 powers of ten, 50% and 85%, was missed. "], "members": [{"member": "n = 1", "note": "[Ce(C₂H₃O₂)(H₂O)₇]²⁺ ⇌ [Ce(C₂H₃O₂)(OH)(H₂O)₅]⁺ + H₂O + H⁺.", "ωB97M-V": 7.3, "PBE0-D3(BJ)": 3.4, "r²SCAN-D4": 4.5}, {"member": "n = 2", "note": "[Ce(C₂H₃O₂)₂(H₂O)₆]⁺ ⇌ [Ce(C₂H₃O₂)₂(OH)(H₂O)₃] + 2 H₂O + H⁺.", "ωB97M-V": 11.6, "PBE0-D3(BJ)": 8.1, "r²SCAN-D4": 8.2}], "agreement": {"margin": 0.5, "all methods": {"on_each_member's_sign": {"agree": 2, "disagree": 0}, "on_each_pair's_order": {"agree": 1, "disagree": 0}}, "PBE0-D3(BJ) against ωB97M-V": {"on_each_member's_sign": {"agree": 2, "disagree": 0}, "on_each_pair's_order": {"agree": 1, "disagree": 0}, "mean_difference": -3.7, "mean_absolute_difference_as_percent_of_the_mean_size": 39.2, "mean_absolute_difference_in_changes_between_members_as_percent_of_their_mean_size": 9.3}, "r²SCAN-D4 against ωB97M-V": {"on_each_member's_sign": {"agree": 2, "disagree": 0}, "on_each_pair's_order": {"agree": 1, "disagree": 0}, "mean_difference": -3.1, "mean_absolute_difference_as_percent_of_the_mean_size": 32.8, "mean_absolute_difference_in_changes_between_members_as_percent_of_their_mean_size": 14.0}}}, {"quantity": "pKa, with no outer waters", "methods_and_checks": ["Single points in def2-TZVPD and SMD water, with any CCSD(T) in a local approximation (DLPNO) and near its basis limit, on B3LYP-D4's structures and vibrations of the lowest forms that a learned potential proposed, at 25 °C. Each species' form was chosen by ωB97M-V, allowing for outer waters, and so needn't be its lowest without them, or in another method. Against 184 pKa values of complexes and oxoacids that were measured, or follow from measured constants, ωB97M-V's values with no outer waters were 3.7 powers of ten off on average (61% of their mean size), with a mean error of −1.6. The other methods' average misses were: PBE0-D3(BJ) 3.7, r²SCAN-D4 3.6, LC-ωPBE-D3(BJ) 3.8, CCSD(T) 4.3 (on 98). Between like-charged cases that differ only in the ion or the ligand, the 1583 changes were off by 91% of their measured mean size, and 87% of the 1256 of a power of ten or more had the right sign. Within one oxidation state, the 564 changes were off by 118% of their measured mean size, and 85% of the 363 of a power of ten or more had the right sign. The check of ωB97M-V, whose marks were 2 powers of ten, 50% and 85%, was missed. "], "members": [{"member": "n = 1", "note": "[Ce(C₂H₃O₂)(H₂O)₇]²⁺ ⇌ [Ce(C₂H₃O₂)(OH)(H₂O)₅]⁺ + H₂O + H⁺.", "ωB97M-V": 7.9, "PBE0-D3(BJ)": 9.5, "r²SCAN-D4": 8.6, "LC-ωPBE-D3(BJ)": 9.7}, {"member": "n = 2", "note": "[Ce(C₂H₃O₂)₂(H₂O)₆]⁺ ⇌ [Ce(C₂H₃O₂)₂(OH)(H₂O)₃] + 2 H₂O + H⁺.", "ωB97M-V": 9.3, "PBE0-D3(BJ)": 11.2, "r²SCAN-D4": 10.3, "LC-ωPBE-D3(BJ)": 10.5}], "agreement": {"margin": 0.5, "all methods": {"on_each_member's_sign": {"agree": 2, "disagree": 0}, "on_each_pair's_order": {"agree": 1, "disagree": 0}}, "PBE0-D3(BJ) against ωB97M-V": {"on_each_member's_sign": {"agree": 2, "disagree": 0}, "on_each_pair's_order": {"agree": 1, "disagree": 0}, "mean_difference": 1.75, "mean_absolute_difference_as_percent_of_the_mean_size": 20.3, "mean_absolute_difference_in_changes_between_members_as_percent_of_their_mean_size": 21.4}, "r²SCAN-D4 against ωB97M-V": {"on_each_member's_sign": {"agree": 2, "disagree": 0}, "on_each_pair's_order": {"agree": 1, "disagree": 0}, "mean_difference": 0.85, "mean_absolute_difference_as_percent_of_the_mean_size": 9.9, "mean_absolute_difference_in_changes_between_members_as_percent_of_their_mean_size": 21.4}, "LC-ωPBE-D3(BJ) against ωB97M-V": {"on_each_member's_sign": {"agree": 2, "disagree": 0}, "on_each_pair's_order": {"agree": 1, "disagree": 0}, "mean_difference": 1.5, "mean_absolute_difference_as_percent_of_the_mean_size": 17.4, "mean_absolute_difference_in_changes_between_members_as_percent_of_their_mean_size": 42.9}}}]}